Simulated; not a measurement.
{"formula": "ZnGeAs2", "space_group": "I-42d", "property": "surface energy and band edges", "of": {"face": "(1 0 1)", "termination": "half a plane of As, with Zn at 0.63 Å, As at 1.27 Å and Ge at 1.90 Å beneath it as cut"}, "method": {"name": "r²SCAN on a slab, with HSE06 for the band edges that are marked so", "program": "dft", "known_error": "In our tests on ten faces, ionisation energies were on average 0.4 eV off in HSE06 and 0.8 in r²SCAN, and up to 1.1 and 1.7 too low (MgO), and seven faces' affinities 0.3 and 0.4 eV off on average, and up to 0.9 and 1.2; the surface energy is untested."}, "notes": ["The cut leaves half of one plane on each side, and a face that ends in a whole plane can have very different values.", "The cut breaks 8.4 Zn–As (2.45 Å) and 2.8 Ge–As (2.44 Å) bonds per nm², for the two new faces together.", "The slab is bare and stoichiometric. A learned potential (PET-OMat) chose its cut and starting positions, from which r²SCAN relaxed it, with its middle held. A reconstruction may have been missed."], "caution": "Some of these results are doubtful; see the notes after them.", "structure": {"cell": {"a": 5.672, "c": 11.203}, "sites": [["Zn", "4a", 0, 0, 0], ["Ge", "4b", 0, 0, 0.5], ["As", "8d", 0.2509, 0.25, 0.125]], "relaxed_in": "r²SCAN", "starting_structure": "a measured one from the Crystallography Open Database", "slab": {"atoms": 64, "thickness_A": 20.2, "surface_cell": {"a": 5.67, "b": 12.56, "gamma": 90.0}}}, "values": {"surface_energy_J_per_m2": 0.77, "ionisation_energy_eV": 4.67, "electron_affinity_eV": 4.07, "ionisation_energy_hse06_eV": 4.82, "electron_affinity_hse06_eV": 3.79, "gap_at_face_eV": 0.6, "tensile_surface_stress_averaged_over_directions_N_per_m": 1.6, "outer_atoms_move_out_from_slab_middle_A": {"As": -0.2}}, "measured": ["Measured on ZnGeAs2 (chalcopyrite, I-42d): electron affinity 4.2 eV."], "ground_state": {"method": "r²SCAN", "program": "dft", "energy_above_hull_meV_per_atom": 0, "magnetic_order": "none"}, "notes_on_the_results": {"notes": ["Relaxing forms new Zn–Ge bonds of 2.47 Å.", "It moves Zn atoms by up to 2.2 Å, so the values are of a face that has rearranged, and may no longer end as it was cut.", "Another cut of this face gives 0.89 J/m², as the mean of its two sides.", "Another cut of this face gives 0.79 J/m², as the mean of its two sides.", "The remaining notes are on the crystal's structure and ground state.", "Only estimates put some other structures of this formula higher, so one may still be lower. They rest partly on a stored DFT result in the DFT code's r²SCAN+rVV10, shifted by a fit to the scale of the DFT code's r²SCAN, and partly on a structure that a learned potential relaxed, and DFT didn't.", "At its size, the gap in r²SCAN is typically 20 to 40% too narrow, by our tests, and can be under half the real one."]}, "run_times": {"this_property": ["The learned potential PET-OMat, screening and relaxations of candidate slabs, 3 runs (at most 128 atoms): from 63 s (1 face) to 3.5 min (13 faces) on 16 vCPUs, summing to 5.7 min.", "r²SCAN relaxation in a fixed cell, 11 runs (cell with vacuum): from 2.1 min (24 atoms, 16 k-points, 3 steps) to 42 min (48 atoms, 12 k-points, 17 steps) on 16 vCPUs, summing to 2.4 h.", "r²SCAN single point, 23 runs: from 11 s (24 atoms, 12 k-points, cell with vacuum) to 65 min (64 atoms, 48 k-points, cell with vacuum) on 16 vCPUs, summing to 2.3 h.", "r²SCAN single point, 7 runs: from 12 s (8 atoms, 175 k-points) to 94 s (8 atoms, 1,040 k-points) on 4 vCPUs (AMD EPYC), summing to 4.3 min.", "r²SCAN single point with band energies, 4 runs (cell with vacuum): from 4.4 min (40 atoms, 25 k-points, bands at 20 k-points) to 20 min (64 atoms, 15 k-points, bands at 18 k-points) on 16 vCPUs, summing to 47 min.", "r²SCAN single point with band energies, 2 runs (8 atoms, bands at 1 k-point): 4 s (75 k-points) and 6 s (5×5×5 k-mesh) on 4 vCPUs (AMD EPYC).", "HSE06 single point with band energies (8 atoms, 75 k-points, bands at 2 k-points): 97 s on 16 vCPUs (Intel Xeon).", "HSE06 single point, 4 runs (cell with vacuum): from 3.0 min (24 atoms, 9 k-points) to 1.8 h (48 atoms, 6 k-points) on 16 vCPUs, summing to 3.1 h.", "HSE06 single point (48 atoms, 6 k-points, cell with vacuum): 53 min on 32 vCPUs (Intel Xeon).", "Together these used 168 vCPU-hours.", "These runs were for 6 cuts of its faces together."]}}